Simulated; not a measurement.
{"formula": "Y2HfAu6", "space_group": "C2/m", "property": "electric field gradients and quadrupole couplings", "method": {"name": "r²SCAN", "program": "dft", "known_error": "These runs use's own PAW data, which differ from the ground state's."}, "notes": ["The gradients are for atoms at rest. Vzz is the tensor's principal value of largest size. A coupling is the size of eQVzz/h, for the isotope's tabulated quadrupole moment Q (Stone, IAEA, INDC(NDS)-0833, 2021). A site's number counts its element's sites in the structure's order.", "Spin–orbit coupling is left out, which can move the gradients at and beside Hf and Au. In our tests it moved some heavy elements' by next to nothing, and Bi's in Bi₂Se₃ by over half."], "caution": "Some of these results are doubtful; see the notes after them.", "values": {"sites": {"Y": {"Vzz_1e21_V_per_m2": 2.33, "asymmetry": 0.55}, "Hf": {"Vzz_1e21_V_per_m2": -1.21, "asymmetry": 0.96, "isotope": "177Hf", "quadrupole_coupling_size_MHz": 98.7, "highest_NQR_line_MHz": 19.0}, "Au1": {"Vzz_1e21_V_per_m2": -9.29, "asymmetry": 0.85, "Vzz_axis": "along its bonds to Au and Hf", "isotope": "197Au", "quadrupole_coupling_size_MHz": 123, "highest_NQR_line_MHz": 68.3}, "Au2": {"Vzz_1e21_V_per_m2": -14.9, "asymmetry": 0.84, "Vzz_axis": "at 32° to its shortest bond (to Au)", "isotope": "197Au", "quadrupole_coupling_size_MHz": 197, "highest_NQR_line_MHz": 109}}}, "structure": {"cell": {"a": 5.148, "b": 16.05, "c": 5.12, "beta": 120.22}, "sites": [["Y", "4g", 0, 0.3337, 0], ["Hf", "2c", 0, 0, 0.5], ["Au", "4i", 0.3389, 0, 0.1686], ["Au", "8j", 0.1617, 0.1583, 0.335]], "relaxed_in": "r²SCAN", "starting_structure": "a calculated one from the Alexandria database"}, "ground_state": {"method": "r²SCAN", "program": "dft", "energy_above_hull_meV_per_atom": 88, "magnetic_order": "none"}, "notes_on_the_results": {"notes": ["By Löwdin's projections in the DFT code, Au1's d orbitals hold 9.60 electrons, and dxy + dx²−y² − (dxz + dyz)/2 − dz² is +0.04, with z along the axis of Vzz; Au2's d orbitals hold 9.62 electrons, and dxy + dx²−y² − (dxz + dyz)/2 − dz² is +0.03, with z along the axis of Vzz. These counts move charge from anions to cations, so they compare only between sites with like neighbours, and to about 0.03 electron. A positive imbalance makes Vzz more positive, but uneven p orbitals, which aren't counted, often outweigh it.", "The gradient at Au1 and Au2 is less sure than the known error says. Those of linear gold(I) were 11 to 38% too small, and those of square-planar gold(III) up to 1.9 mm/s off, most of all where the measured one is near zero.", "At Y and Hf, a coarser mesh of k-points may change the gradient by up to a quarter, or by 0.04 × 10²¹ V/m² where it is small.", "Where the asymmetry is near 1, Vzz's sign and axis say little."]}, "run_times": {"this_property": ["r²SCAN single point with electric field gradients (9 atoms, 2,304 k-points): 61 s on 16 vCPUs (Intel Xeon).", "r²SCAN single point with electric field gradients on a coarser k-mesh as a check (9 atoms, 1,080 k-points): 85 s on 4 vCPUs (Intel Xeon).", "r²SCAN single point (9 atoms, 480 k-points): 22 s on 16 vCPUs (AMD EPYC).", "Together these used 28 vCPU-minutes."]}}